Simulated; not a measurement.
{"formula": "CsCoCl3·2H2O", "space_group": "Pcca", "property": "surface energy and band edges", "of": {"face": "(1 0 0)", "terminations": ["CsCl, with H at 0.67 Å beneath it as cut", "H, with Cl at 0.78 Å beneath it as cut"]}, "method": {"name": "r²SCAN+U (U = 2.3 eV on Co) on a slab, with HSE06 for the band edges that are marked so", "program": "dft", "known_error": "Magnets with a gap are untested, and on ten faces of other crystals ionisation energies were on average 0.8 eV too low in r²SCAN and 0.4 eV off in HSE06, and up to 1.7 and 1.1 too low. No slab in those tests had a U."}, "notes": ["The slab was started in the crystal's magnetic order, and no other was tried at the face.", "The moments are sizes, for each element's outermost atoms, however deep those lie. Each is within a sphere whose radius is about 0.4 of its atom's shortest bond, so a change in that bond at the face changes the value by that alone.", "The slab's two sides differ, so its energy and stress are their means, and any pair of numbers is in the order of the terminations.", "The slab is bare and stoichiometric. A learned potential (PET-OMat) chose its cut and starting positions, from which r²SCAN+U relaxed it, with its middle held. A reconstruction may have been missed.", "The remaining notes are on the crystal's structure and ground state.", "In our tests on five chlorides and bromides, the gap in r²SCAN with a U was up to 1.5 eV too narrow.", "r²SCAN+U can choose the wrong magnetic order, or give one to a crystal that really has none."], "caution": "Some of these results are doubtful; see the notes after them.", "structure": {"cell": {"a": 8.841, "b": 7.208, "c": 11.461}, "sites": [["Cs", "4d", 0.25, 0, 0.1476], ["Co", "4c", 0, 0.4779, 0.25], ["O", "8f", 0.0653, 0.3097, 0.8652], ["H", "8f", 0.0201, 0.3162, 0.9429], ["H", "8f", 0.1748, 0.3025, 0.8777], ["Cl", "4e", 0.25, 0.5, 0.1521], ["Cl", "8f", 0.0868, 0.241, 0.389]], "relaxed_in": "r²SCAN+U (U = 2.3 eV on Co)", "starting_structure": "a calculated one from the Materials Cloud three-dimensional crystals database, as copied in the data set Massive Atomic Diversity", "slab": {"atoms": 132, "thickness_A": 26.5, "surface_cell": {"a": 7.21, "b": 11.46, "gamma": 90.0}}}, "values": {"mean_surface_energy_J_per_m2": 0.24, "ionisation_energy_eV": [6.11, 6.86], "electron_affinity_eV": [2.53, 3.28], "ionisation_energy_hse06_eV": [6.62, 7.36], "electron_affinity_hse06_eV": [1.95, 2.69], "mean_tensile_surface_stress_averaged_over_directions_N_per_m": 0.3, "outer_atoms_move_out_from_slab_middle_A": [{"Cs": -0.27, "Cl": -0.06}, {"H": -0.34}], "moment_within_spheres_of_topmost_atoms_μB": [{"Co": 2.62}, {"Co": 2.57}], "their_moment_within_spheres_in_the_crystal_μB": [{"Co": 2.61}, {"Co": 2.61}]}, "ground_state": {"method": "r²SCAN+U", "program": "dft", "energy_above_hull_meV_per_atom": 0, "magnetic_order": "antiferromagnetic"}, "notes_on_the_results": {"notes": ["In HSE06 the crystal and the slab may have their open shells in different states, so its band edges are less sure.", "The cut breaks 7.3 Cs–Cl (3.47 to 3.73 Å), 2.4 Co–Cl (2.48 Å) and 2.4 Cs–O (3.57 Å) bonds per nm², besides 4.8 H–Cl (2.16 Å) and 2.4 Cs–O (3.72 Å) contacts, for the two new faces together.", "In the slab's middle, the orbitals that have a U started from the crystal's own filling. Near its faces they went on from a thinner slab's, which had started from that too. The free atoms were slightly shaken. Some or all of the outer Co ions ended in another filling than the crystal's. The outer ions' other fillings weren't searched, and one may lie lower.", "Another cut of this face gives 0.24 J/m²."]}, "run_times": {"this_property": ["The learned potential PET-OMat, first guess at the structure, which DFT may not use (44 atoms): 23 s on 4 vCPUs (AMD EPYC).", "The learned potential PET-OMat, screening and relaxations of candidate slabs, 4 runs: from 3.6 min (at most 96 atoms, 1 face) to 16 min (at most 200 atoms, 6 faces) on 16 vCPUs, summing to 34 min.", "r²SCAN+U relaxation in a fixed cell, 11 runs (spin-polarised): from 71 s (44 atoms, 6 k-points, cell with vacuum, 6 steps) to 15 min (132 atoms, 4 k-points, cell with vacuum, 6 steps) on 16 vCPUs (Intel Xeon), summing to 56 min.", "r²SCAN+U single point, 15 runs (spin-polarised): from 25 s (44 atoms, 18 k-points) to 9.7 min (132 atoms, 6 k-points, cell with vacuum) on 16 vCPUs, summing to 34 min.", "r²SCAN+U single point with band energies, 6 runs (spin-polarised): from 16 s (44 atoms, 12 k-points, bands at 1 k-point) to 9.2 min (132 atoms, 6 k-points, bands at 17 k-points, cell with vacuum) on 16 vCPUs (Intel Xeon), summing to 27 min.", "HSE06 single point (44 atoms, 8 k-points, spin-polarised): 90 s on 32 vCPUs (Intel Xeon).", "HSE06 single point, 3 runs (4 k-points, spin-polarised, cell with vacuum): from 3.9 min (44 atoms) to 17 min (88 atoms) on 16 vCPUs (Intel Xeon), summing to 33 min.", "Together these used 50 vCPU-hours.", "These runs were for 4 cuts of its faces together."]}}